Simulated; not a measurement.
{"step": "Rh(hfac)(CO)2* → Rh(CF3C(O)CC(CF3)O)(CO)2* + H*", "covered_by": "CH3*, 4 in the cell, or 2.5 a nm²", "abbreviations": {"hfac": "hexafluoroacetylacetonate, C5HO2F6"}, "face": "Rh(111)", "about": "Part of a network of reactions for the thermal atomic layer deposition of Rh on itself. The slab was cut from the crystal at rev-vdW-DF2's lattice (a = 3.811 Å), and is 6.6 Å thick, with its lowest 50% of atoms held. In rev-vdW-DF2's tests of this slab with Cl, CO and an adatom, a finer k-mesh than the energies' moved an energy of adsorption by up to 0.01 eV (0.6%), a wider cell (where the site was the same) by 0.04 eV (2.1%), and more held layers by 0.06 eV (3.0%), where the percentages are of those energies' mean size. The clean slab has no moment in rev-vdW-DF2, but r²SCAN+rVV10 has a magnetic state that is 3 meV an atom lower, which isn't used.", "method": "Plane-wave PAW DFT in our DFT code. rev-vdW-DF2 made the structures and vibrations, from starts that learned potentials proposed, and r²SCAN+rVV10, optB88-vdW and RPBE are single points on those structures. optB88-vdW is close kin to rev-vdW-DF2, so their agreement shows little. RPBE has no dispersion, so it binds large fragments too weakly, to the slab and to each other. A star marks what is adsorbed. Energies are electronic, with no zero-point energy unless they say so. PET-MAD ran with D3 dispersion. The slab is Rh100, with its lowest 50 atoms held, in a cell of 1.57 nm² by 25 Å, with a dipole correction. Its k-mesh is 2×2 shifted for structures and 3×3 for energies, which are extrapolated from a Gaussian smearing of 0.2 eV. Each energy had a search for lower electronic states. rev-vdW-DF2's also tested for a magnet, and the other methods have spin only where it found one. In a bond or a structure the slab's atoms are marked (s) and the layer's (l), and z is from the slab's highest atom under the layer alone. Atoms count as bonded within 1.22 times the sum of their covalent radii plus 0.1 Å, and hollows of different stacking aren't told apart. Wavenumbers are with the slab held still, so by the reduced mass the stretch of a bond to one of its atoms is too low, by up to about half where that atom is much the lighter. The layer is held still too, so the stretch of a heavy atom's bond to one of its light atoms can be several times too low. The layer's copies are spectators, and whatever the equation names is added to them. Every structure has that same count, which stay whole on the slab but are arranged anew, and its energy is taken against the layer alone, as its own search arranged it, which needn't be the lowest way. What is added can squeeze the spectators into the rest of a small cell, which can cost more than on a wide face at this coverage. Only a metal atom that is added, bare or in a complex, may bond to spectators, and not if one of its ligands is their like. Any other bond to one counts as another species, and so as another step. Whether such a layer would form, or last at a process's temperature, isn't tested here. Each reactant and product is at its lowest found, in a cell of its own with the whole layer. But Rh(hfac)(CO)2* was sought by landing the free molecule, so a lower form may lie behind a barrier. A path may pass through such a form, and the values still count from the given one.", "the_layer_alone_in_rev-vdW-DF2": {"copies_by_their_bonds": {"C to 3 Rh": 4}}, "search": "The learned potential PET-MAD began 18 scans and 40 guesses with the bonds half made, tried tops in 112 further arrangements of the spectators, and refined the lowest. DFT tried 3 of its lowest paths, and a lower one may exist. Moves between sites, of the spectators too, are taken to be faster than the step.", "known_errors": ["Against 15 barriers of small molecules on Ru, Rh, Ir and NiAl, derived from measurements (three are those of functionals that match molecular beams, one of them RPBE), the mean absolute error was 0.41 eV (46% of the mean size) in rev-vdW-DF2, 0.50 (55%) in r²SCAN+rVV10, 0.35 (39%) in optB88-vdW and 0.16 (18%) in RPBE. On average rev-vdW-DF2 put the 7 from the gas 0.56 eV (77%) too low, the 5 splittings on the surface 0.29 eV (31%) too low and the 3 recombinations 0.28 eV (22%) too high. In rev-vdW-DF2, 29 differences between them of over 0.2 eV (0.87 on average) were 58% off, and 86% had the right sign. So rev-vdW-DF2 missed our pass mark (0.2 eV and 25%, with differences under 50% off and 85% right in sign). RPBE met it. Trends between faces are barely tested. No measured case had a halogen, a precursor or a large ligand, or was on Mo or a silicide.", "In all 26 whole reactions that were checked against tabulated enthalpies (of metal halides, carbonyls and RuO₄), all four methods put the way from the gaseous precursor to the film too far uphill, by a mean 1.6 to 1.9 eV a molecule (47% to 57% of the mean size). Their spread doesn't show this error, and how it's shared among the steps is unknown.", "That check is of clean faces. Among spectators only two values were checked, water's binding among O on Ru and CO's barrier to burning among O on Rh (with 0.44 of a layer, against the measured 0.5), and the mean absolute error was 0.18 eV (20% of the mean size) in rev-vdW-DF2, 0.33 (37%) in r²SCAN+rVV10, 0.18 (21%) in optB88-vdW and 0.27 (30%) in RPBE. These are too few for a pass.", "A lower arrangement may exist. A fragment that is no step's reactant has seldom had such a start.", "Of 161 random states and tops on covered faces, a search twice as long from another seed found one lower by over 0.1 eV for 29 (18%), by 1.12 eV at most, and only a higher one for 25. It found one for 1 of the 2 that had none.", "In 14 random cases with no spin in the narrower cells, VASP's r²SCAN+rVV10 gave the saddles' heights over their two ends within 0.008 eV of this program's on average (1.0% of their mean size), and 0.04 eV at worst."], "outcome": "The top is a saddle that was converged on DFT's forces, with a negative curvature along its mode. DFT relaxations from its two sides gave the structures before and after it. Those could stop at 0.05 eV/Å, so either may be a shelf and no true minimum.", "top_above_the_reactants_eV": {"covered": {"rev-vdW-DF2": 1.48, "r²SCAN+rVV10": 1.72, "optB88-vdW": 1.38, "RPBE": 1.09, "range": "0.63 eV, 44% of their mean size (0.34 eV without RPBE)"}, "clean": {"rev-vdW-DF2": 1.36, "r²SCAN+rVV10": 1.48, "optB88-vdW": 1.49, "RPBE": 1.28}}, "top_above_the_free_molecule_eV": {"covered": {"rev-vdW-DF2": -1.98, "r²SCAN+rVV10": -2.54, "optB88-vdW": -2.28, "RPBE": 0.66, "range": "3.20 eV, 172% of their mean size (0.56 eV without RPBE)", "signs": "differ, but only by RPBE's"}, "clean": {"rev-vdW-DF2": -2.02, "r²SCAN+rVV10": -2.78, "optB88-vdW": -1.92, "RPBE": 0.88}}, "rise_of_the_top_from_the_clean_face_eV": {"rev-vdW-DF2": 0.04, "r²SCAN+rVV10": 0.23, "optB88-vdW": -0.36, "RPBE": -0.22, "range": "0.59 eV, 278% of their mean size (0.59 eV without RPBE)", "signs": "differ"}, "entrance": "PET-MAD pressed the molecule through the layer onto the slab and lifted it off in several ways, and DFT relaxed only the highest point of the lowest one or two, with the height of its centre held and springs that keep its bonds from stretching far, which can raise it. A point whose layer then moved by over 0.8 Å is passed over, so the easiest way in may be lower. It lay 3.6 Å from the slab, and at -0.67 eV against the free molecule in rev-vdW-DF2. So no clear barrier over the gas was seen, but the potential may hide one further in.", "rates": {"about": "By transition-state theory, at kT/h over the highest in free energy of the top and the two sides, with no tunnelling, diffusion or count of equivalent paths. Where two fragments meet, a constant is per site, and is to be multiplied by both coverages. The adsorbate's atoms vibrate harmonically on a rigid slab, with imaginary modes and those under 50 cm⁻¹ raised to that, which understates the entropy of what is loosely bound. They leave out the layer's own vibrations and the entropy of its arrangements. The products apart have no energy here, so no rise to them is counted.", "°C": [200, 300, 400], "forward": {"rev-vdW-DF2_zero_point_change_to_the_top_eV": -0.17, "rev-vdW-DF2_prefactor_over_the_top_at_300_°C_per_s": "2.4e+13", "log10_rate_constant_per_s": {"rev-vdW-DF2": [-0.7, 1.8, 3.6], "r²SCAN+rVV10": [-3.2, -0.2, 1.9], "optB88-vdW": [0.4, 2.8, 4.4], "RPBE": [3.5, 5.3, 6.5], "range": [6.7, 5.5, 4.6], "range_without_RPBE": [3.6, 3.0, 2.5]}}, "from_the_gas": {"about": "Of an ideal gas that is trapped at every collision, and then either leaves or takes this step, on 15 sites a nm². It assumes a free way to where the path begins, which may be a ready hole in the layer, so the real chance may be orders of magnitude lower.", "collisions_per_site_and_s_at_10_Pa": [4200.0, 3800.0, 3500.0], "log10_chance_per_collision_if_the_way_in_is_free": {"rev-vdW-DF2": [0.0, 0.0, 0.0], "r²SCAN+rVV10": [0.0, 0.0, 0.0], "optB88-vdW": [0.0, 0.0, 0.0], "RPBE": [-11.6, -10.6, -9.9], "range": [11.6, 10.6, 9.9], "range_without_RPBE": [0.0, 0.0, 0.0]}}}, "in_rev-vdW-DF2": {"apart": {"Rh(hfac)(CO)2*": "Rh to 3 Rh; C to 1 Rh (×5); O to 1 Rh"}, "along_the_path": {"before": {"eV_against_the_top_on_the_structures_mesh": -1.39, "parting_C8–H9_Å": 1.09, "bonded": "Rh to 3 Rh; C to 1 Rh (×4); C to 2 Rh"}, "top": {"eV_against_the_top_on_the_structures_mesh": 0.0, "parting_C8–H9_Å": 1.58, "bonded": "Rh to 3 Rh; C to 1 Rh (×3); O to 1 Rh; C to 2 Rh; H to 1 Rh"}, "after": {"eV_against_the_top_on_the_structures_mesh": -0.62, "parting_C8–H9_Å": 2.82, "bonded": "Rh to 3 Rh; C to 1 Rh (×3); O to 1 Rh; C to 2 Rh; H to 3 Rh"}}, "at_the_top": {"bonds_to_the_slab_Å": {"Rh1–Rh(s)": [2.62, 2.62, 2.76], "C2–Rh(s)": [1.94], "C4–Rh(s)": [1.98], "O6–Rh(s)": [2.2], "C7–Rh(s)": [2.09], "C8–Rh(s)": [2.06, 2.21], "H9–Rh(s)": [1.62]}, "own_bonds_Å": {"Rh1–C2": 2.0, "C2–O3": 1.18, "Rh1–C4": 2.0, "C4–O5": 1.18, "Rh1–O6": 2.33, "O6–C7": 1.38, "C7–C8": 1.55, "C8–C10": 1.46, "Rh1–O11": 2.08, "C10–O11": 1.26, "C10–C12": 1.55, "C12–F13": 1.36, "C12–F14": 1.34, "C12–F15": 1.35, "C7–C16": 1.53, "C16–F17": 1.35, "C16–F18": 1.36, "C16–F19": 1.36}, "bader_charge_e": -1.03, "bader_charges_e": {"Rh1": 0.58, "C2": 0.82, "O3": -1.09, "C4": 0.83, "O5": -1.08, "O6": -0.97, "C7": 0.5, "C8": -0.21, "C10": 0.84, "O11": -1.03, "C12": 1.77, "F13": -0.63, "F14": -0.61, "F15": -0.63, "C16": 1.72, "F17": -0.64, "F18": -0.65, "F19": -0.62}, "work_function_eV": {"the_layer_alone": 4.51, "with_it": 5.45}, "wavenumbers_cm-1": "885i 36 41 52 59 62 66 73 76 92 112 141 144 156 199 207 217 229 232 246 251 309 338 368 387 407 409 413 437 456 466 474 500 504 506 540 563 572 609 674 686 735 759 840 914 991 1040 1044 1076 1099 1136 1174 1230 1453 1778 1792 1861", "to_the_nearest_spectators_Å": ["O3–H(l) 2.50", "F18–H(l) 2.53", "O3–H(l) 2.70"], "structure_Å": "Rh1 0.00 0.00 2.18; C2 -0.48 -1.93 1.96; O3 -0.72 -2.69 2.83; C4 -1.90 0.63 2.10; O5 -2.72 0.75 2.95; O6 2.28 -0.47 2.04; C7 2.99 0.71 1.92; C8 2.12 1.98 1.68; H9 3.17 3.14 1.56; C10 1.31 2.41 2.82; O11 0.45 1.66 3.35; C12 1.49 3.76 3.56; F13 0.64 4.69 3.05; F14 1.21 3.61 4.86; F15 2.75 4.25 3.45; C16 3.99 0.81 3.07; F17 4.83 -0.25 3.12; F18 4.75 1.94 3.02; F19 3.34 0.86 4.27; Rh(s) -0.27 -1.53 0.07; Rh(s) -1.67 0.89 0.16; Rh(s) 1.08 0.99 0.00; Rh(s) 2.45 -1.43 0.07; Rh(s) 3.82 0.84 0.01; Rh(s) 2.48 3.22 0.09; H(l) -1.10 -5.13 2.43; H(l) 7.06 2.84 2.54; H(l) -3.25 -3.57 2.52"}}, "run_times": ["a search for a fragment's layers with the learned potential PET-MAD (200 atoms): 8,396 s on 16 vCPUs (Intel Xeon).", "anneals by molecular dynamics, and relaxations with a learned potential, and not DFT (116 atoms): 115 s on one shared H100.", "relaxations with a learned potential, and not DFT (116 atoms): 1 s on one shared H100.", "rev-vdW-DF2 relaxation of a slab in our DFT code, 5 runs (116 atoms): 98 to 411 s each on 16 vCPUs (AMD EPYC, Intel Xeon).", "rev-vdW-DF2 single point on a slab in our DFT code, with a search for lower electronic states, 4 runs (116 to 135 atoms): 235 to 1,912 s each on 16 vCPUs (AMD EPYC, Intel Xeon).", "a search for a fragment's poses with the learned potential PET-MAD (119 atoms): 3,265 s on 16 vCPUs (Intel Xeon).", "a search for a step's saddles with the learned potential PET-MAD, 2 runs (119 to 135 atoms): 797 to 1,916 s each on 16 vCPUs (AMD EPYC).", "a search for a fragment's poses among spectators with the learned potential PET-MAD (135 atoms): 2,412 s on 16 vCPUs (Intel Xeon).", "rev-vdW-DF2 search for a saddle and its ends in our DFT code, with the learned potential PET-MAD choosing the steps (135 atoms): 4,182 s on 16 vCPUs (Intel Xeon).", "r²SCAN+rVV10 single point on a slab in our DFT code, with a search for lower electronic states, 2 runs (116 to 135 atoms): 1,264 to 2,014 s each on 16 vCPUs (Intel Xeon).", "optB88-vdW single point on a slab in our DFT code, with a search for lower electronic states, 2 runs (116 to 135 atoms): 125 to 201 s each on 16 vCPUs (AMD EPYC, Intel Xeon).", "RPBE single point on a slab in our DFT code, with a search for lower electronic states, 2 runs (116 to 135 atoms): 157 to 366 s each on 16 vCPUs (Intel Xeon).", "rev-vdW-DF2 force constants of an adsorbate by finite differences in our DFT code, 4 runs (135 atoms): 1,202 to 1,417 s each on 16 vCPUs (AMD EPYC, Intel Xeon)."]}